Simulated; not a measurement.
{"formula": "FePd9Sb2", "space_group": "P4/mmm", "property": "relaxed structure and formation energy", "method": {"name": "r²SCAN", "program": "dft", "known_error": "On magnetic metals in our tests, it missed measured formation enthalpies by 0.08 eV per atom and volumes by 2% on average. Its competing phases and elements may have used any of our builds. Put on one zero, their energies agreed within 0.13 meV per atom in nine of ten, but about one magnetic run in fifty ended in another state."}, "notes": ["A learned potential took the relaxation's first steps, and DFT finished it. No distortion of lower symmetry was looked for, except any that an order of spins or orbitals brings, so the crystal may be unstable against one.", "The values with spin–orbit coupling rest on a further run, with no atom moved and the spins started along c. All the others leave it out.", "The hull is built from a list of measured and predicted phases of these elements, in the same method. Most of those were relaxed by a learned potential and then loosely by DFT, which in a few left the potential's cell as it was.", "In our tests the cohesive energies of 22 transition metals missed by 0.4 eV per atom on average, and a compound carries its elements' errors in proportion.", "The states at the Fermi level are averaged over about 0.1 eV.", "A label such as Pd1 counts that element's sites, in the structure's order.", "Our list of phases has no other structure of this formula, so none was compared.", "r²SCAN puts the magnetic metals Cr, Fe and Co too low in energy beside many of their compounds, so one that has been made can seem unstable, most of all where that element is among its competing phases. In our tests, the formation energies of CoSb, Co₂P, Zr₂Co, HfCo₂, FeGe, FeSi and Cr₃Si lay about 0.1 to 0.2 eV per atom above measured ones, but those of Pt's alloys with Cr or Fe (CrPt₃, FePt, FePt₃ and Fe₃Pt) lay about as far below.", "r²SCAN can give a metal moments that are too large, or that the real one lacks, and can choose the wrong order."], "structure": {"cell": {"a": 3.977, "c": 11.852}, "sites": [["Fe", "1a", 0, 0, 0], ["Pd", "1c", 0.5, 0.5, 0], ["Pd", "2e", 0, 0.5, 0.5], ["Pd", "2h", 0.5, 0.5, 0.3319], ["Pd", "4i", 0, 0.5, 0.1576], ["Sb", "2g", 0, 0, 0.324]], "relaxed_in": "r²SCAN", "before_relaxation": {"source": "a calculated one from the Alexandria database", "space_group": "P4/mmm", "cell": {"a": 4.003, "c": 11.986}, "sites": [["Fe", "1a", 0, 0, 0], ["Pd", "1c", 0.5, 0.5, 0], ["Pd", "2e", 0, 0.5, 0.5], ["Pd", "2h", 0.5, 0.5, 0.3318], ["Pd", "4i", 0, 0.5, 0.1578], ["Sb", "2g", 0, 0, 0.3241]]}}, "values": {"formation_energy_eV_per_atom": -0.3, "energy_above_hull_meV_per_atom": 38, "cohesive_energy_eV_per_atom": 4.19, "band_gap_eV": 0.0, "states_at_fermi_level_per_eV_per_atom": 0.43, "unenhanced_sommerfeld_coefficient_mJ_per_K2_per_mol_of_atoms": 1.01, "density_g_per_cm3": 11.14, "volume_Å3_per_atom": 15.62, "magnetic_order": "ferromagnetic", "kind_of_order_is_decided_in_this_method": true, "net_moment_μB_per_formula_unit": 4.4, "formation_energy_with_spin_orbit_eV_per_atom": -0.295, "band_gap_with_spin_orbit_eV": 0.0, "states_at_fermi_level_with_spin_orbit_per_eV_per_atom": 0.43, "dimensions_of_bonding": 3, "is_polar": false, "nearest_neighbours_Å": {"Fe–Pd": 2.73, "Pd–Pd": 2.73, "Pd–Sb": 2.8}, "neighbours": {"Fe": "12 Pd (8 at 2.73 and 4 at 2.81 Å) [cuboctahedron]", "Pd1": "8 Pd at 2.73 Å and 4 Fe at 2.81 Å [cuboctahedron]", "Pd2": "8 Pd at 2.81 Å and 4 Sb at 2.88 Å [cuboctahedron]", "Pd3": "4 Sb at 2.81 Å and 8 Pd (4 at 2.81 and 4 at 2.87 Å) [cuboctahedron]", "Pd4": "2 Fe at 2.73 Å, 8 Pd (2 at 2.73, 4 at 2.81 and 2 at 2.87 Å) and 2 Sb at 2.80 Å [cuboctahedron]", "Sb": "12 Pd (4 at 2.80, 4 at 2.81 and 4 at 2.88 Å) [cuboctahedron]"}, "shortest_distances_of_other_pairs_Å": {"Fe–Sb": 3.84, "Fe–Fe": 3.98, "Sb–Sb": 3.98}, "lowest_mixture_of_other_formulas": [{"formula": "Pd20Sb7", "space_group": "R-3", "share_of_atoms": 0.643, "formation_energy_eV_per_atom": -0.439, "structure_is_from": "the Materials Project"}, {"formula": "Fe2Pd7", "space_group": "Fmmm", "share_of_atoms": 0.321, "formation_energy_eV_per_atom": -0.157, "structure_is_by_analogy": true}, {"formula": "FePd2", "space_group": "I4/mmm", "share_of_atoms": 0.036, "formation_energy_eV_per_atom": -0.161, "structure_is_from": "Alexandria"}], "energy_above_that_mixture_meV_per_atom": 38}, "notes_on_the_results": {"notes": ["The formation energy is relative to ferromagnetic bcc Fe, fcc Pd (ferromagnetic in r²SCAN, unlike the real metal; the moments lower that metal by about 10 meV per Pd atom) and rhombohedral Sb."]}, "run_times": {"relaxation_and_ground_state": ["The learned potential PET-OMat, first guess at the structure, which DFT may not use (12 atoms): 9 s on 4 vCPUs (Intel Xeon).", "r²SCAN single point, 6 runs (12 atoms): from 13 s (50 k-points, spin-polarised) to 32 s (256 k-points, spin-polarised, light settings) on 4 vCPUs (AMD EPYC), summing to 2.4 min.", "r²SCAN single point, 10 runs (spin-polarised): from 9 s (24 atoms, 98 k-points, light settings) to 5.0 min (48 atoms, 256 k-points) on 16 vCPUs, summing to 8.8 min.", "r²SCAN relaxation, 2 runs (spin-polarised): 14 s (12 atoms, 196 k-points, 5 steps) and 94 s (48 atoms, 60 k-points, 4 steps) on 16 vCPUs (AMD EPYC).", "r²SCAN single point with band energies (12 atoms, 1,024 k-points, bands at 126 k-points, spin-polarised): 36 s on 16 vCPUs (Intel Xeon).", "r²SCAN single point with density of states (12 atoms, 150 k-points, 1,200-point k-mesh for the density of states, spin-polarised): 21 s on 16 vCPUs (Intel Xeon).", "r²SCAN+SOC single point with density of states (12 atoms, 150 k-points, 1,200-point k-mesh for the density of states): 54 s on 16 vCPUs (Intel Xeon).", "Together these used 3.5 vCPU-hours."]}}